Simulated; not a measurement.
{"formula": "Zn4As2Se", "space_group": "Cmcm", "property": "electric field gradients and quadrupole couplings", "method": {"name": "r²SCAN", "program": "dft", "known_error": "In our tests on 74 crystals, 83 quadrupole couplings of various elements lay typically 10% from the measured ones, and within 25% four times in five, though small ones can be far off."}, "notes": ["The gradients are for atoms at rest. Vzz is the tensor's principal value of largest size. A coupling is the size of eQVzz/h, for the isotope's tabulated quadrupole moment Q (Stone, IAEA, INDC(NDS)-0833, 2021). A site's number counts its element's sites in the structure's order."], "structure": {"cell": {"a": 6.636, "b": 11.193, "c": 7.981}, "sites": [["Zn", "8f", 0, 0.2187, 0.0043], ["Zn", "8g", 0.2437, 0.9915, 0.25], ["As", "4a", 0, 0, 0], ["As", "4c", 0, 0.336, 0.25], ["Se", "4c", 0, 0.6641, 0.25]], "relaxed_in": "r²SCAN", "starting_structure": "a calculated one from the Alexandria database"}, "values": {"sites": {"Zn1": {"Vzz_1e21_V_per_m2": 13.4, "asymmetry": 0.31, "isotope": "67Zn", "quadrupole_coupling_size_MHz": 39.4, "highest_NQR_line_MHz": 11.6}, "Zn2": {"Vzz_1e21_V_per_m2": -4.17, "asymmetry": 0.01, "isotope": "67Zn", "quadrupole_coupling_size_MHz": 12.3, "highest_NQR_line_MHz": 3.69}, "As1": {"Vzz_1e21_V_per_m2": -2.36, "asymmetry": 0.72, "Vzz_axis": "along a", "isotope": "75As", "quadrupole_coupling_size_MHz": 17.8, "highest_NQR_line_MHz": 9.62}, "As2": {"Vzz_1e21_V_per_m2": 0.72, "asymmetry": 0.34, "Vzz_axis": "along c", "isotope": "75As", "quadrupole_coupling_size_MHz": 5.45, "highest_NQR_line_MHz": 2.78}, "Se": {"Vzz_1e21_V_per_m2": -3.91, "asymmetry": 0.04}}}, "ground_state": {"method": "r²SCAN", "program": "dft", "energy_above_hull_meV_per_atom": 99, "magnetic_order": "none"}, "notes_on_the_results": {"notes": ["By Löwdin's projections, As1's p orbital along the axis of Vzz holds 1.63 electrons, and the two across it 1.58 each on average; As2's p orbital along the axis of Vzz holds 1.50 electrons, and the two across it 1.54 each on average. These counts move charge from anions to cations, so they compare only between sites with like neighbours, and to about 0.03 electron. In our tests an imbalance of under 0.2 electron followed the gradient poorly.", "The remaining notes are on the crystal's structure and ground state.", "At its size, the gap in r²SCAN is typically 20 to 40% too narrow, by our tests, and can be under half the real one."]}, "run_times": {"this_property": ["r²SCAN single point with electric field gradients (14 atoms, 144 k-points): 29 s on 4 vCPUs (AMD EPYC).", "r²SCAN single point (14 atoms, 144 k-points): 31 s on 4 vCPUs (AMD EPYC).", "Together these used 4.0 vCPU-minutes."]}}